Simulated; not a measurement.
{"formula": "Pb6HgCl12", "space_group": "R-3", "property": "electric field gradients and quadrupole couplings", "method": {"name": "r²SCAN+rVV10", "program": "dft", "known_error": "These runs use's own PAW data, which differ from the ground state's."}, "notes": ["The gradients are for atoms at rest. Vzz is the tensor's principal value of largest size. A coupling is the size of eQVzz/h, for the isotope's tabulated quadrupole moment Q (Stone, IAEA, INDC(NDS)-0833, 2021). A site's number counts its element's sites in the structure's order.", "Spin–orbit coupling is left out, which can move the gradients at and beside Pb and Hg. In our tests it moved some heavy elements' by next to nothing, and Bi's in Bi₂Se₃ by over half.", "We haven't compared a gradient at Pb and Hg with measurement, so the known error doesn't cover it.", "The remaining notes are on the crystal's structure and ground state.", "Without spin–orbit coupling, the gap in r²SCAN+rVV10 of a halide of Tl or Pb is typically about 10% too narrow.", "With spin–orbit coupling a gap in r²SCAN+rVV10 is usually too narrow, so it needn't be nearer the real one than the gap without."], "caution": "Some of these results are doubtful; see the notes after them.", "values": {"sites": {"Pb": {"Vzz_1e21_V_per_m2": 7.54, "asymmetry": 0.97}, "Hg": {"Vzz_1e21_V_per_m2": 3.73, "asymmetry": 0.0, "Vzz_axis": "along c", "isotope": "201Hg", "quadrupole_coupling_size_MHz": 34.9, "highest_NQR_line_MHz": 17.4}, "Cl1": {"Vzz_1e21_V_per_m2": -7.13, "asymmetry": 0.6, "isotope": "35Cl", "quadrupole_coupling_size_MHz": 14.1, "highest_NQR_line_MHz": 7.46}, "Cl2": {"Vzz_1e21_V_per_m2": 6.65, "asymmetry": 0.88, "isotope": "35Cl", "quadrupole_coupling_size_MHz": 13.1, "highest_NQR_line_MHz": 7.37}}}, "structure": {"cell": {"a": 14.578, "c": 9.378}, "sites": [["Pb", "18f", 0.0873, 0.5051, 0.3178], ["Hg", "3a", 0, 0, 0], ["Cl", "18f", 0.0339, 0.263, 0.9379], ["Cl", "18f", 0.066, 0.1921, 0.3425]], "relaxed_in": "r²SCAN+rVV10", "starting_structure": "a calculated one from the Alexandria database"}, "ground_state": {"method": "r²SCAN+rVV10", "program": "dft", "energy_above_hull_meV_per_atom": 110, "magnetic_order": "none"}, "notes_on_the_results": {"notes": ["Where the asymmetry is near 1, Vzz's sign and axis say little."]}, "run_times": {"this_property": ["r²SCAN+rVV10 single point with electric field gradients (19 atoms, 80 k-points): 40 s on 4 vCPUs (Intel Xeon)."]}}